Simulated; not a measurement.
{"formula": "LaYNBr3", "space_group": "C2/m", "property": "Bader charges", "method": {"name": "r²SCAN+rVV10, with Bader's analysis of the density", "program": "our DFT code", "known_error": "In our tests on over 100 crystals, our DFT code's and VASP's mean charges of an element differed by 0.01 e in the median, and by about 0.3 e at most, in perchlorates, where our DFT code's match a calculation with all the electrons."}, "notes": ["A Bader charge is not an oxidation state: in a salt it's usually smaller, and in an alloy it also counts how the atoms share the space.", "Our own script averages the atoms' charges, and gives any maximum of the density on a bond between two like atoms of a non-metal or metalloid to those atoms.", "The remaining notes are on the crystal's structure and ground state.", "The gap of a halide in r²SCAN+rVV10 is typically 25 to 35% too narrow, by our tests."], "structure": {"cell": {"a": 16.925, "b": 3.999, "c": 11.217, "beta": 119.67}, "sites": [["La", "4i", 0.1331, 0, 0.2874], ["Y", "4i", 0.4181, 0, 0.0424], ["N", "4i", 0.4303, 0, 0.8517], ["Br", "4i", 0.0585, 0, 0.7534], ["Br", "4i", 0.2222, 0, 0.1101], ["Br", "4i", 0.3429, 0, 0.4828]], "relaxed_in": "r²SCAN+rVV10", "starting_structure": "a calculated one from the Open Quantum Materials Database"}, "values": {"mean_charges_e": {"La": 1.95, "Y": 2.0, "N": -1.79, "Br": -0.72}, "mean_basin_volumes_Å3": {"La": 20.9, "Y": 14.8, "N": 18.3, "Br": 36.3}}, "ground_state": {"method": "r²SCAN+rVV10", "program": "our DFT code", "energy_above_hull_meV_per_atom": 42, "magnetic_order": "none"}, "run_times": {"this_property": ["Our DFT code, r²SCAN+rVV10 single point with Bader charges (12 atoms, 120 k-points): 15 s on 16 vCPUs (Intel Xeon)."]}}